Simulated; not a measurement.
{"formula": "C32H30N4O10", "space_group": "P-1", "property": "electric field gradients and quadrupole couplings", "method": {"name": "r²SCAN+rVV10", "program": "dft", "known_error": "In our tests on 74 crystals, 83 quadrupole couplings of various elements lay typically 10% from the measured ones, and within 25% four times in five, though small ones can be far off."}, "notes": ["The gradients are for atoms at rest. Vzz is the tensor's principal value of largest size. A coupling is the size of eQVzz/h, for the isotope's tabulated quadrupole moment Q (Stone, IAEA, INDC(NDS)-0833, 2021). A site's number counts its element's sites in the structure's order.", "Our tests had no ²H, and no ¹⁴N in a molecule. Where water or a CH₃, NH₃ or NH₄ group turns, a measured coupling is an average, and can be far smaller.", "The remaining notes are on the crystal's structure and ground state.", "In a crystal of molecules, the gap in r²SCAN+rVV10 was typically 35 to 45% narrower than by G₀W₀ in our tests."], "caution": "Some of these results are doubtful; see the notes after them.", "structure": {"cell": {"a": 7.692, "b": 9.747, "c": 10.537, "alpha": 82.74, "beta": 67.11, "gamma": 73.21}, "sites": [["C", "2i", -0.0001, 0.3167, 0.412], ["C", "2i", 0.0502, 0.7532, 0.3544], ["C", "2i", 0.096, 0.1189, 0.5989], ["C", "2i", 0.1017, 0.6543, 0.4476], ["C", "2i", 0.1159, 0.7135, 0.9718], ["C", "2i", 0.1595, 0.0159, 0.6912], ["C", "2i", 0.1831, 0.0962, 0.4548], ["C", "2i", 0.2414, 0.5676, 0.9902], ["C", "2i", 0.3017, 0.8939, 0.6423], ["C", "2i", 0.3265, 0.963, 0.4035], ["C", "2i", 0.386, 0.8637, 0.4988], ["C", "2i", 0.397, 0.2886, 0.6922], ["C", "2i", 0.4352, 0.5752, 0.9927], ["C", "2i", 0.4532, 0.3578, 0.141], ["C", "2i", 0.4682, 0.1857, 0.7781], ["C", "2i", 0.471, 0.2643, 0.5531], ["H", "2i", 0.029, 0.6055, 0.6658], ["H", "2i", 0.0941, 0.0374, 0.8006], ["H", "2i", 0.1099, 0.186, 0.0726], ["H", "2i", 0.1205, 0.7351, 0.2443], ["H", "2i", 0.1567, 0.5201, 0.0859], ["H", "2i", 0.2147, 0.5557, 0.4133], ["H", "2i", 0.2195, 0.9642, 0.0392], ["H", "2i", 0.266, 0.4979, 0.9084], ["H", "2i", 0.2865, 0.386, 0.7358], ["H", "2i", 0.3537, 0.816, 0.711], ["H", "2i", 0.3013, 0.0133, 0.138], ["H", "2i", 0.2917, 0.224, 0.2164], ["H", "2i", 0.4147, 0.2016, 0.8883], ["H", "2i", 0.4104, 0.6405, 0.078], ["H", "2i", 0.4224, 0.3404, 0.4814], ["O", "2i", 0.0223, 0.29, 0.0698], ["O", "2i", 0.141, 0.8245, 0.996], ["O", "2i", 0.25, 0.0449, 0.0632], ["O", "2i", 0.3791, 0.2598, 0.1232], ["O", "2i", 0.4333, 0.3968, 0.2528], ["N", "2i", 0.1372, 0.1972, 0.3644], ["N", "2i", 0.398, 0.9362, 0.2676]], "relaxed_in": "r²SCAN+rVV10", "starting_structure": "a measured one from the Crystallography Open Database"}, "values": {"sites": {"C1": {"Vzz_1e21_V_per_m2": 3.02, "asymmetry": 0.55}, "C2": {"Vzz_1e21_V_per_m2": 3.65, "asymmetry": 0.19}, "C3": {"Vzz_1e21_V_per_m2": 2.95, "asymmetry": 0.12}, "C4": {"Vzz_1e21_V_per_m2": 3.17, "asymmetry": 0.13}, "C5": {"Vzz_1e21_V_per_m2": 3.95, "asymmetry": 0.66}, "C6": {"Vzz_1e21_V_per_m2": 3.08, "asymmetry": 0.4}, "C7": {"Vzz_1e21_V_per_m2": 2.22, "asymmetry": 0.92}, "C8": {"Vzz_1e21_V_per_m2": 0.71, "asymmetry": 0.78}, "C9": {"Vzz_1e21_V_per_m2": 3.08, "asymmetry": 0.38}, "C10": {"Vzz_1e21_V_per_m2": 2.28, "asymmetry": 0.73}, "C11": {"Vzz_1e21_V_per_m2": 2.96, "asymmetry": 0.1}, "C12": {"Vzz_1e21_V_per_m2": 2.84, "asymmetry": 0.25}, "C13": {"Vzz_1e21_V_per_m2": -0.87, "asymmetry": 0.34}, "C14": {"Vzz_1e21_V_per_m2": 3.88, "asymmetry": 0.72}, "C15": {"Vzz_1e21_V_per_m2": 3.47, "asymmetry": 0.62}, "C16": {"Vzz_1e21_V_per_m2": 3.79, "asymmetry": 0.15}, "H1": {"Vzz_1e21_V_per_m2": 2.81, "asymmetry": 0.08, "isotope": "2H", "quadrupole_coupling_size_MHz": 0.194, "highest_NQR_line_MHz": 0.149}, "H2": {"Vzz_1e21_V_per_m2": 2.79, "asymmetry": 0.06, "isotope": "2H", "quadrupole_coupling_size_MHz": 0.193, "highest_NQR_line_MHz": 0.147}, "H3": {"Vzz_1e21_V_per_m2": 1.48, "asymmetry": 0.22, "isotope": "2H", "quadrupole_coupling_size_MHz": 0.102, "highest_NQR_line_MHz": 0.083}, "H4": {"Vzz_1e21_V_per_m2": 2.83, "asymmetry": 0.04, "isotope": "2H", "quadrupole_coupling_size_MHz": 0.196, "highest_NQR_line_MHz": 0.149}, "H5": {"Vzz_1e21_V_per_m2": 2.72, "asymmetry": 0.06, "isotope": "2H", "quadrupole_coupling_size_MHz": 0.188, "highest_NQR_line_MHz": 0.144}, "H6": {"Vzz_1e21_V_per_m2": 2.79, "asymmetry": 0.06, "isotope": "2H", "quadrupole_coupling_size_MHz": 0.193, "highest_NQR_line_MHz": 0.148}, "H7": {"Vzz_1e21_V_per_m2": 3.85, "asymmetry": 0.12, "isotope": "2H", "quadrupole_coupling_size_MHz": 0.266, "highest_NQR_line_MHz": 0.207}, "H8": {"Vzz_1e21_V_per_m2": 2.81, "asymmetry": 0.05, "isotope": "2H", "quadrupole_coupling_size_MHz": 0.194, "highest_NQR_line_MHz": 0.148}, "H9": {"Vzz_1e21_V_per_m2": 2.92, "asymmetry": 0.07, "isotope": "2H", "quadrupole_coupling_size_MHz": 0.202, "highest_NQR_line_MHz": 0.155}, "H10": {"Vzz_1e21_V_per_m2": 2.86, "asymmetry": 0.05, "isotope": "2H", "quadrupole_coupling_size_MHz": 0.198, "highest_NQR_line_MHz": 0.151}, "H11": {"Vzz_1e21_V_per_m2": 2.98, "asymmetry": 0.17, "isotope": "2H", "quadrupole_coupling_size_MHz": 0.206, "highest_NQR_line_MHz": 0.163}, "H12": {"Vzz_1e21_V_per_m2": 1.76, "asymmetry": 0.14, "isotope": "2H", "quadrupole_coupling_size_MHz": 0.121, "highest_NQR_line_MHz": 0.095}, "H13": {"Vzz_1e21_V_per_m2": 2.69, "asymmetry": 0.07, "isotope": "2H", "quadrupole_coupling_size_MHz": 0.186, "highest_NQR_line_MHz": 0.143}, "H14": {"Vzz_1e21_V_per_m2": 2.7, "asymmetry": 0.03, "isotope": "2H", "quadrupole_coupling_size_MHz": 0.187, "highest_NQR_line_MHz": 0.141}, "H15": {"Vzz_1e21_V_per_m2": 2.77, "asymmetry": 0.05, "isotope": "2H", "quadrupole_coupling_size_MHz": 0.192, "highest_NQR_line_MHz": 0.146}, "O1": {"Vzz_1e21_V_per_m2": 11.5, "asymmetry": 0.07, "isotope": "17O", "quadrupole_coupling_size_MHz": 7.13, "highest_NQR_line_MHz": 2.14}, "O2": {"Vzz_1e21_V_per_m2": -14.9, "asymmetry": 0.17, "isotope": "17O", "quadrupole_coupling_size_MHz": 9.25, "highest_NQR_line_MHz": 2.76}, "O3": {"Vzz_1e21_V_per_m2": -13.7, "asymmetry": 0.72, "isotope": "17O", "quadrupole_coupling_size_MHz": 8.51, "highest_NQR_line_MHz": 2.36}, "O4": {"Vzz_1e21_V_per_m2": 11.9, "asymmetry": 0.08, "isotope": "17O", "quadrupole_coupling_size_MHz": 7.36, "highest_NQR_line_MHz": 2.21}, "O5": {"Vzz_1e21_V_per_m2": -14.5, "asymmetry": 0.11, "isotope": "17O", "quadrupole_coupling_size_MHz": 8.97, "highest_NQR_line_MHz": 2.69}, "N1": {"Vzz_1e21_V_per_m2": -8.22, "asymmetry": 0.17, "Vzz_axis": "at 57° to its shortest bond (to C)", "isotope": "14N", "quadrupole_coupling_size_MHz": 4.06, "highest_NQR_line_MHz": 3.21}, "N2": {"Vzz_1e21_V_per_m2": -8.89, "asymmetry": 0.21, "Vzz_axis": "at 57° to its shortest bond (to C)", "isotope": "14N", "quadrupole_coupling_size_MHz": 4.39, "highest_NQR_line_MHz": 3.53}}}, "ground_state": {"method": "r²SCAN+rVV10", "program": "dft", "energy_above_hull_meV_per_atom": 170, "magnetic_order": "none"}, "notes_on_the_results": {"notes": ["By Löwdin's projections, N1's p orbital along the axis of Vzz holds 1.55 electrons, and the two across it 1.17 each on average; N2's p orbital along the axis of Vzz holds 1.57 electrons, and the two across it 1.16 each on average. These counts move charge from anions to cations, so they compare only between sites with like neighbours, and to about 0.03 electron. In our tests such counts followed large changes of a gradient, but not always those of about 10%.", "Where the asymmetry is near 1, Vzz's sign and axis say little.", "The remaining notes are on the crystal's structure and ground state.", "Its volume ends 7% smaller than in the measured structure from which it began. The calculation leaves out thermal and zero-point expansion."]}, "run_times": {"this_property": ["r²SCAN+rVV10 single point with electric field gradients (76 atoms, 75 k-points): 52 s on 16 vCPUs (Intel Xeon).", "r²SCAN+rVV10 single point (76 atoms, 75 k-points): 2.5 min on 16 vCPUs (Intel Xeon).", "Together these used 55 vCPU-minutes."]}}